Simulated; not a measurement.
{"formula": "K6P6O18·3H2O", "space_group": "P2_1/m", "property": "relaxed structure and formation energy", "method": {"name": "r²SCAN", "program": "dft", "known_error": "On oxides and halides in our tests, it missed measured formation enthalpies by 0.07 eV per atom and volumes by 1% on average. Its competing phases and elements may have used any of our builds. Put on one zero, their energies agreed within 0.13 meV per atom in nine of ten, but about one magnetic run in fifty ended in another state."}, "notes": ["A learned potential took the relaxation's first steps, and DFT finished it. No distortion of lower symmetry was looked for, except any that an order of spins or orbitals brings, so the crystal may be unstable against one.", "The hull is built from a list of measured and predicted phases of these elements, in the same method. Most of those were relaxed by a learned potential and then loosely by DFT, which in a few left the potential's cell as it was.", "A label such as K1 counts that element's sites, in the structure's order.", "The formation energy is relative to bcc K, H₂ molecules, black P (measured enthalpies usually start from red P or else from white P, which lies higher) and O₂ molecules.", "The gap in r²SCAN is typically 20 to 30% too narrow, by our tests."], "values": {"formation_energy_eV_per_atom": -2.116, "energy_above_hull_meV_per_atom": 35, "cohesive_energy_eV_per_atom": 4.66, "band_gap_eV": 5.81, "gap_is_direct": false, "least_direct_gap_eV": 5.93, "density_g_per_cm3": 2.44, "volume_Å3_per_atom": 13.28, "magnetic_order": "none", "dimensions_of_bonding": 3, "is_polar": false, "nearest_neighbours_Å": {"H–O": 0.97, "P–O": 1.48, "K–O": 2.69}, "neighbours": {"K1": "9 O at 2.73 to 3.28 Å [4 more O at 3.76 to 3.82 Å]", "K2": "7 O at 2.73 to 2.81 Å [2 more O at 3.39 Å]", "K3": "9 O at 2.70 to 3.29 Å [1 more O at 3.93 Å]", "K4": "8 O at 2.69 to 3.12 Å", "H1 and H2": "1 O at 0.97 Å, facing 2 O at 2.27 to 2.32 Å (O–H···O 134 to 138°)", "H3 and H4": "1 O at 0.97 to 0.98 Å, facing 1 O at 1.78 to 1.96 Å (O–H···O 159 to 161°)", "P1, P2 and P3": "4 O at 1.48 to 1.63 Å", "O1": "2 H at 0.97 Å (106° apart) and 3 K (1 at 2.74 and 2 at 2.89 Å)", "O2": "2 P at 1.63 Å (131° apart) and 2 K at 2.81 and 3.14 Å", "O3 and O8": "2 P at 1.61 Å (135 to 138° apart) and 1 K at 2.91 to 3.03 Å", "O4": "2 H at 0.97 and 0.98 Å (103° apart) and 3 K (1 at 2.76, 1 at 2.86 and 1 at 3.29 Å, the nearest two 91° apart)", "O5, O6, O7 and O11": "1 P at 1.48 to 1.49 Å and 3 K at 2.73 to 3.12 Å", "O9": "1 P at 1.49 Å and 3 K (1 at 2.69, 1 at 2.70 and 1 at 3.04 Å)", "O10": "1 P at 1.49 Å and 2 K at 2.76 and 2.85 Å", "O12": "2 P at 1.62 Å (125° apart) and 1 K at 3.28 Å"}, "shortest_distances_of_other_pairs_Å": {"K–P": 3.37, "K–K": 3.56}, "lowest_mixture_of_other_formulas": [{"formula": "KH2PO4", "space_group": "Fdd2", "share_of_atoms": 0.615, "formation_energy_eV_per_atom": -1.964, "structure_is_from": "the Materials Project"}, {"formula": "KPO3", "space_group": "P2_1/c", "share_of_atoms": 0.385, "formation_energy_eV_per_atom": -2.45, "structure_is_from": "the Materials Project"}], "energy_above_that_mixture_meV_per_atom": 35}, "measured": ["Measured on K4P4O12(H2O)2 (amorphous): density 2.264 g/cm³ (287.65 K).", "Measured on K4P4O12(H2O)2 (amorphous): density 2.264 g/cm³ (287.65 K, listed as specific gravity).", "Measured on K2H2P2O7 (phase not stated): formation enthalpy -2815.8 kJ/mol, or -2.2449 eV/atom (298 K).", "Measured on K2H2P2O7 (phase not stated): formation enthalpy -2815.8 kJ/mol (298 K).", "Measured on K2P2H2O7 (P-1): volume 14.23 Å³/atom (diffraction)."], "structure": {"cell": {"a": 6.79, "b": 17.416, "c": 9.181, "beta": 107.42}, "sites": [["K", "2e", 0.1396, 0.25, 0.343], ["K", "2e", 0.7696, 0.25, 0.9411], ["K", "4f", 0.1273, 0.0848, 0.6627], ["K", "4f", 0.2674, 0.5469, 0.0958], ["H", "2e", -0.0001, 0.25, 0.6773], ["H", "2e", 0.2384, 0.25, 0.7223], ["H", "4f", 0.046, 0.0742, 0.2559], ["H", "4f", 0.2506, 0.0627, 0.3819], ["P", "4f", 0.3002, 0.1647, 0.0126], ["P", "4f", 0.3343, 0.614, 0.7586], ["P", "4f", 0.3875, 0.6634, 0.4615], ["O", "2e", 0.115, 0.25, 0.6352], ["O", "2e", 0.2024, 0.25, 0.0175], ["O", "2e", 0.5869, 0.25, 0.4729], ["O", "4f", 0.1314, 0.0343, 0.3185], ["O", "4f", 0.1285, 0.1094, 0.9942], ["O", "4f", 0.1689, 0.6526, 0.8083], ["O", "4f", 0.2351, 0.6604, 0.3072], ["O", "4f", 0.2768, 0.6244, 0.5761], ["O", "4f", 0.3768, 0.5318, 0.7998], ["O", "4f", 0.4011, 0.1315, 0.5106], ["O", "4f", 0.4234, 0.1629, 0.9032], ["O", "4f", 0.4531, 0.1624, 0.1863]], "relaxed_in": "r²SCAN", "before_relaxation": {"source": "a calculated one from the Materials Project", "space_group": "P2_1/m", "cell": {"a": 6.896, "b": 17.669, "c": 9.346, "beta": 107.46}, "sites": [["K", "2e", 0.1281, 0.25, 0.3403], ["K", "2e", 0.7646, 0.25, 0.9389], ["K", "4f", 0.1319, 0.0842, 0.6598], ["K", "4f", 0.2709, 0.548, 0.0975], ["H", "2e", 0.0013, 0.25, 0.6698], ["H", "2e", 0.2399, 0.25, 0.717], ["H", "4f", 0.0398, 0.0697, 0.2529], ["H", "4f", 0.2508, 0.0562, 0.3715], ["P", "4f", 0.2961, 0.1649, 0.0139], ["P", "4f", 0.338, 0.6161, 0.7578], ["P", "4f", 0.3896, 0.6629, 0.4602], ["O", "2e", 0.118, 0.25, 0.6299], ["O", "2e", 0.1979, 0.25, 0.017], ["O", "2e", 0.5581, 0.25, 0.4831], ["O", "4f", 0.1247, 0.0299, 0.3149], ["O", "4f", 0.127, 0.1097, 0.9989], ["O", "4f", 0.1757, 0.6518, 0.8138], ["O", "4f", 0.2361, 0.6606, 0.3084], ["O", "4f", 0.2725, 0.6326, 0.5777], ["O", "4f", 0.3814, 0.5337, 0.7898], ["O", "4f", 0.4086, 0.1239, 0.5107], ["O", "4f", 0.4164, 0.1623, 0.904], ["O", "4f", 0.4499, 0.1638, 0.1859]]}}, "notes_on_the_results": {"notes": ["Through its 4 O, each P shares corners with 2 P (P–O–P 125 to 138°). That count leaves out K.", "Another structure of this formula, a measured one (COD 1007172) in space group P-1, lies 4 meV per atom below the crystal, which counts as a tie, and its volume is about 6% larger.", "The relaxed crystal is itself among the listed phases, one from the Materials Project, and the Materials Project or the COD lists a sample in its space group.", "No moments survive from a start with parallel spins.", "The band gap is indirect, from the zone-boundary point k = (0.5, 0, 0) to Γ. The least direct gap lies at Γ. Here k is in the reciprocal axes of the conventional cell."]}, "run_times": {"relaxation_and_ground_state": ["The learned potential PET-MAD, first guess at the structure, which DFT may not use (78 atoms): 19 s on 4 vCPUs (AMD EPYC).", "r²SCAN single point, 2 runs (78 atoms): 23 s (12 k-points, spin-polarised) and 71 s (40 k-points) on 16 vCPUs (Intel Xeon).", "r²SCAN relaxation (78 atoms, 12 k-points, 13 steps): 87 s on 16 vCPUs (Intel Xeon).", "r²SCAN single point with band energies, 2 runs (78 atoms, 12 k-points): 36 s (bands at 20 k-points) and 63 s (bands at 43 k-points) on 16 vCPUs (Intel Xeon).", "Together these used 76 vCPU-minutes."]}}